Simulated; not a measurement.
{"formula": "Ca2MgZn16", "space_group": "R3m", "property": "electric field gradients and quadrupole couplings", "method": {"name": "r²SCAN", "program": "dft", "known_error": "In our tests on 74 crystals, 83 quadrupole couplings of various elements lay typically 10% from the measured ones, and within 25% four times in five, though small ones can be far off."}, "notes": ["The gradients are for atoms at rest. Vzz is the tensor's principal value of largest size. A coupling is the size of eQVzz/h, for the isotope's tabulated quadrupole moment Q (Stone, IAEA, INDC(NDS)-0833, 2021). A site's number counts its element's sites in the structure's order."], "caution": "Some of these results are doubtful; see the notes after them.", "values": {"sites": {"Ca1": {"Vzz_1e21_V_per_m2": -0.11, "asymmetry": 0.0, "isotope": "43Ca", "quadrupole_coupling_size_MHz": 0.109, "highest_NQR_line_MHz": 0.023}, "Ca2": {"Vzz_1e21_V_per_m2": 0.35, "asymmetry": 0.0, "isotope": "43Ca", "quadrupole_coupling_size_MHz": 0.347, "highest_NQR_line_MHz": 0.074}, "Mg": {"Vzz_1e21_V_per_m2": 0.0}, "Zn1": {"Vzz_1e21_V_per_m2": 0.92, "asymmetry": 0.0, "Vzz_axis": "along c (towards a neighbouring Mg)", "isotope": "67Zn", "quadrupole_coupling_size_MHz": 2.72, "highest_NQR_line_MHz": 0.817}, "Zn2": {"Vzz_1e21_V_per_m2": -0.96, "asymmetry": 0.62, "Vzz_axis": "at right angles to c", "isotope": "67Zn", "quadrupole_coupling_size_MHz": 2.85, "highest_NQR_line_MHz": 0.802}, "Zn3": {"Vzz_1e21_V_per_m2": -0.98, "asymmetry": 0.85, "Vzz_axis": "at 35° to its shortest bond (to Zn)", "isotope": "67Zn", "quadrupole_coupling_size_MHz": 2.88, "highest_NQR_line_MHz": 0.78}, "Zn4": {"Vzz_1e21_V_per_m2": 1.23, "asymmetry": 0.57, "Vzz_axis": "at 83° to its shortest bond (to Zn)", "isotope": "67Zn", "quadrupole_coupling_size_MHz": 3.63, "highest_NQR_line_MHz": 1.03}, "Zn5": {"Vzz_1e21_V_per_m2": 2.51, "asymmetry": 0.6, "Vzz_axis": "at 73° to its shortest bond (to Zn)", "isotope": "67Zn", "quadrupole_coupling_size_MHz": 7.41, "highest_NQR_line_MHz": 2.09}}}, "structure": {"cell": {"a": 9.004, "c": 13.073}, "sites": [["Ca", "3a", 0, 0, 0], ["Ca", "3a", 0, 0, 0.3157], ["Mg", "3a", 0, 0, 0.5645], ["Zn", "3a", 0, 0, 0.7709], ["Zn", "9b", 0.1632, 0.8368, 0.1442], ["Zn", "9b", 0.1686, 0.8314, 0.4912], ["Zn", "9b", 0.17, 0.83, 0.8369], ["Zn", "18c", 0, 0.2975, 0.6579]], "relaxed_in": "r²SCAN", "starting_structure": "a calculated one from the Alexandria database"}, "ground_state": {"method": "r²SCAN", "program": "dft", "energy_above_hull_meV_per_atom": 18, "magnetic_order": "none"}, "notes_on_the_results": {"notes": ["At Mg, Vzz is under 0.005 in size, and is counted as zero.", "At Ca1 and Ca2, a coarser mesh of k-points may change the gradient by up to a quarter, or by 0.04 × 10²¹ V/m² where it is small.", "Where the asymmetry is near 1, Vzz's sign and axis say little."]}, "run_times": {"this_property": ["r²SCAN single point with electric field gradients, 2 runs (19 atoms): 28 s (400 k-points) and 43 s (720 k-points) on 16 vCPUs (AMD EPYC)."]}}